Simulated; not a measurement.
{"series": "Core levels after adsorption of fluorinating gases on bare α-Al₂O₃(0001)", "what_changes": "the gas", "about": "These values are gathered from the members' own records, and the series may have further members that aren't given here. A pair of members is compared in the methods that have both. The methods disagree on it if two put it in opposite orders, each by more than any stated margin, and it's otherwise too close to tell if one is within that margin. Signs are counted likewise. A percentage is null where the mean size is within the margin. Agreement between methods doesn't show that they're right.", "quantities": [{"quantity": "shift from the substrate's own line, of a surface atom that the species has changed, in eV", "methods_and_checks": ["Plane-wave PAW DFT in VASP 6.6.1, as the difference of total energies with and without a core hole, corrected on a surface for the hole's periodic images. Each functional takes the same structure, which r²SCAN+rVV10 in our DFT code relaxed, mostly from a learned potential's proposal. Each element's binding energies are tied to one measured line, so the functionals' agreement on their size shows little, and it's their changes between members that test them. The runs have a frozen core, and on our test molecules r²SCAN's 2p shifts of Al, Si, P and S were on average 6 to 7% larger than all-electron PySCF's, by up to 0.6 eV, and some metals' were off by as large a share or more. A small shift whose initial- and final-state parts nearly cancel can be off by a larger one. A member with unlike atoms of an element gives the sort that its note names. Unless the quantity names an element, that atom can be of another element from one member to the next, as the one that binds comes first. Outside metals each face has its own zero, its vacuum level, so a change of binding energy between faces includes that of their potentials, and spectra wouldn't show it as it stands. Members can differ in their site and coverage, and their own records have the known errors."], "members": [{"member": "NF3", "note": "2p3/2 of surface Al bonded to 3 O, and to N of the species; its sort is unchecked against measurements", "r²SCAN": 0.16, "HSE06": 0.24, "PBEsol": 0.23}, {"member": "SF4", "note": "1s of surface O bonded to 3 Al, and to S of the species; its own record has a doubt; its sort is unchecked against measurements", "r²SCAN": 1.17, "HSE06": 1.22, "PBEsol": 1.14}, {"member": "SF6", "note": "2p3/2 of surface Al bonded to 3 O, and to F of the species; its sort is unchecked against measurements", "HSE06": 0.44, "PBEsol": 0.44}, {"member": "ClF3", "note": "2p3/2 of surface Al bonded to 3 O, and to F of the species; its sort is unchecked against measurements", "r²SCAN": 0.01, "HSE06": 0.09, "PBEsol": 0.11}, {"member": "XeF2", "note": "2p3/2 of surface Al bonded to 3 O, and to F of the species; its sort is unchecked against measurements", "r²SCAN": -0.16, "HSE06": -0.09, "PBEsol": -0.04}]}, {"quantity": "F 1s binding energy from the clean face's vacuum level, in eV", "methods_and_checks": ["Plane-wave PAW DFT in VASP 6.6.1, as the difference of total energies with and without a core hole, corrected on a surface for the hole's periodic images. Each functional takes the same structure, which r²SCAN+rVV10 in our DFT code relaxed, mostly from a learned potential's proposal. Each element's binding energies are tied to one measured line, so the functionals' agreement on their size shows little, and it's their changes between members that test them. The runs have a frozen core, and on our test molecules r²SCAN's 2p shifts of Al, Si, P and S were on average 6 to 7% larger than all-electron PySCF's, by up to 0.6 eV, and some metals' were off by as large a share or more. A small shift whose initial- and final-state parts nearly cancel can be off by a larger one. A member with unlike atoms of an element gives the sort that its note names. Unless the quantity names an element, that atom can be of another element from one member to the next, as the one that binds comes first. Outside metals each face has its own zero, its vacuum level, so a change of binding energy between faces includes that of their potentials, and spectra wouldn't show it as it stands. Members can differ in their site and coverage, and their own records have the known errors."], "members": [{"member": "SF4", "note": "1s of F in SF4, bonded to Al of the surface; its own record has a doubt; its sort is unchecked against measurements. Its energy was slow to settle, probably as electrons drifted into a level that the hole pulls down, so every functional's value may include some or all of that transfer.", "r²SCAN": 690.84, "HSE06": 690.8, "PBEsol": 690.83}, {"member": "SF6", "note": "1s of F in SF6, bonded to S, and to Al of the surface; its own record has a doubt; its sort is unchecked against measurements. Its energy was slow to settle, probably as electrons drifted into a level that the hole pulls down, so every functional's value may include some or all of that transfer. Its values, but for PBEsol's, are from a second start, which stops sooner, with less transfer of electrons, and where a transfer is real the first may be the better.", "HSE06": 694.48, "PBEsol": 694.29}, {"member": "ClF3", "note": "1s of F in ClF3, bonded to Cl, and to Al of the surface; its own record has a doubt; its sort is unchecked against measurements. Its energy was slow to settle, probably as electrons drifted into a level that the hole pulls down, so every functional's value may include some or all of that transfer. Its values, but for PBEsol's, are from a second start, which stops sooner, with less transfer of electrons, and where a transfer is real the first may be the better.", "HSE06": 691.45, "PBEsol": 691.23}, {"member": "XeF2", "note": "1s of F in XeF2, bonded to Xe, and to Al of the surface; its own record has a doubt; its sort is unchecked against measurements. Its energy was slow to settle, probably as electrons drifted into a level that the hole pulls down, so every functional's value may include some or all of that transfer. Its values, but for PBEsol's, are from a second start, which stops sooner, with less transfer of electrons, and where a transfer is real the first may be the better.", "HSE06": 690.95, "PBEsol": 690.82}]}, {"quantity": "shift of the named atom's line from the free molecule's, in eV", "methods_and_checks": ["Plane-wave PAW DFT in VASP 6.6.1, as the difference of total energies with and without a core hole, corrected on a surface for the hole's periodic images. Each functional takes the same structure, which r²SCAN+rVV10 in our DFT code relaxed, mostly from a learned potential's proposal. Each element's binding energies are tied to one measured line, so the functionals' agreement on their size shows little, and it's their changes between members that test them. The runs have a frozen core, and on our test molecules r²SCAN's 2p shifts of Al, Si, P and S were on average 6 to 7% larger than all-electron PySCF's, by up to 0.6 eV, and some metals' were off by as large a share or more. A small shift whose initial- and final-state parts nearly cancel can be off by a larger one. A member with unlike atoms of an element gives the sort that its note names. Unless the quantity names an element, that atom can be of another element from one member to the next, as the one that binds comes first. Outside metals each face has its own zero, its vacuum level, so a change of binding energy between faces includes that of their potentials, and spectra wouldn't show it as it stands. Members can differ in their site and coverage, and their own records have the known errors."], "members": [{"member": "SF6", "note": "1s of F in SF6, bonded to S, and to Al of the surface; counted from free SF6's F bonded to S; its own record has a doubt; its sort is unchecked against measurements. Its energy was slow to settle, probably as electrons drifted into a level that the hole pulls down, so every functional's value may include some or all of that transfer. Its values, but for PBEsol's, are from a second start, which stops sooner, with less transfer of electrons, and where a transfer is real the first may be the better.", "HSE06": -0.41, "PBEsol": -0.51}, {"member": "ClF3", "note": "1s of F in ClF3, bonded to Cl, and to Al of the surface; counted from free ClF3's F bonded to Cl (the one at 692.36 eV in r²SCAN, 1.71 Å from its heavy neighbour); its own record has a doubt; its sort is unchecked against measurements. Its energy was slow to settle, probably as electrons drifted into a level that the hole pulls down, so every functional's value may include some or all of that transfer. Its values, but for PBEsol's, are from a second start, which stops sooner, with less transfer of electrons, and where a transfer is real the first may be the better.", "HSE06": -0.78, "PBEsol": -1.21}, {"member": "XeF2", "note": "1s of F in XeF2, bonded to Xe, and to Al of the surface; counted from free XeF2's F bonded to Xe; its own record has a doubt; its sort is unchecked against measurements. Its energy was slow to settle, probably as electrons drifted into a level that the hole pulls down, so every functional's value may include some or all of that transfer. Its values, but for PBEsol's, are from a second start, which stops sooner, with less transfer of electrons, and where a transfer is real the first may be the better.", "HSE06": -0.27, "PBEsol": -0.64}]}]}